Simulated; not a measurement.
{"formula": "RbTbSe2", "space_group": "R-3m", "property": "relaxed structure and ground state", "method": {"name": "rVV10", "program": "VASP 6.6.1", "in_general": "The crystal is relaxed with density functional theory in VASP, a plane-wave PAW code, using rVV10, a nonlocal van der Waals functional, with spin. DFT starts from a learned potential's guess (PET-MAD or PET-OMat) where that lies near the starting structure, and from the starting structure too where the guess goes far. A few collinear magnetic orders are tried wherever a moment survives, and the relaxation keeps the starting symmetry unless such an order lowers it. All this is at 0 K, for perfectly ordered crystals, without zero-point energy, spin–orbit coupling or a Hubbard U. VASP gives the energies, forces and stresses, and our own optimiser moves the atoms and the cell, with the stress corrected for the finite cutoff.", "caveats": ["Holding 4f in the core can leave false steps in formation energy against La and Lu, which keep it in the valence. We haven't measured them in rVV10. A frozen 4f shell overstates the lanthanides' contraction. In our r²SCAN tests against measured cells, insulators' volumes were typically 2% too large with Pr or Nd and 1 to 2% too small with Dy to Tm, against 0.5% too large with Y, La or Lu.", "Our PAW files hold the 4f electrons of Tb in the core, as those of a trivalent ion, so its 4f moments and levels are left out unless a method treats that shell by name."]}, "notes": ["Tb is calculated as trivalent, with its 4f electrons held in the core, so their moment and levels are left out.", "Holding 4f in the core can leave false steps in formation energy against La and Lu, which keep it in the valence. We haven't measured them in rVV10. A frozen 4f shell overstates the lanthanides' contraction. In our r²SCAN tests against measured cells, insulators' volumes were typically 2% too large with Pr or Nd and 1 to 2% too small with Dy to Tm, against 0.5% too large with Y, La or Lu."], "values": {"volume_Å3_per_atom": 31.3, "density_g_per_cm3": 5.34, "formation_energy_eV_per_atom": -1.76, "band_gap_eV": 1.8, "least_direct_gap_eV": 2.48, "magnetic_order_without_4f_moments": "none"}, "structure": {"cell": {"a": 4.267, "c": 23.824}, "sites": [["Rb", "3a", 0, 0, 0], ["Tb", "3b", 0, 0, 0.5], ["Se", "6c", 0, 0, 0.2334]], "relaxed_in": "rVV10", "starting_structure": "a measured one from the Crystallography Open Database", "before_relaxation": {"space_group": "R-3m", "cell": {"a": 4.22, "c": 23.631}, "sites": [["Rb", "3a", 0, 0, 0], ["Tb", "3b", 0, 0, 0.5], ["Se", "6c", 0, 0, 0.2327]]}}, "measured": ["Measured at 153 K: a = 4.220 Å and c = 23.631 Å (Deng et al., Inorganic Chemistry, 2002; COD 4318775). The relaxed volume is 3.1% larger. In the measured cell, the relaxed fractional coordinates put every atom within 0.02 Å of its measured place."], "notes_on_the_results": {"notes": ["Relaxed RbTbSe₂: space group R-3m, 4 atoms in the primitive cell, 31.30 Å³ per atom, 5.34 g/cm³", "Neighbours: Rb has 6 Se at 3.43 Å [RbSe₆ octahedron, angles 77 to 103°]. Tb has 6 Se at 2.93 Å [TbSe₆ octahedron, angles 87 to 93°]. Se has 3 Tb at 2.93 Å and 3 Rb at 3.43 Å.", "Formation energy: −1.760 eV per atom, from bcc Rb (space group Im-3m), hcp Tb (space group P6_3/mmc) and trigonal Se (space group P3_121).", "Magnetism: no moments survive from a start with parallel spins. Tb's 4f moment is left out, since its 4f electrons are held in the core.", "Band gap (rVV10): 1.80 eV, indirect, from Γ to the zone-boundary point k = (0, 0.5, 1). The least direct gap is 2.48 eV, at the zone-boundary point k = (0, 0.5, 1). Here k is in the reciprocal axes of the conventional cell."]}, "run_times": {"this_calculation": ["VASP, rVV10 single point, 2 runs (4 atoms): 23 s (49 k-points, spin-polarised, light settings) and 29 s (196 k-points) on 16 vCPUs (AMD EPYC).", "The learned potential PET-OMat, finite-difference Hessian to precondition DFT's relaxation (4 atoms): 10 s on 4 vCPUs (Intel Xeon).", "VASP, rVV10 relaxation (4 atoms, 49 k-points, 3 steps): 35 s on 16 vCPUs (AMD EPYC).", "VASP, rVV10 single point with band energies (4 atoms, 81 k-points, bands at 59 k-points): 29 s on 16 vCPUs (Intel Xeon).", "Together these used 32 vCPU-minutes."]}}